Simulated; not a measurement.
{"formula": "Sr2ZrO4", "space_group": "Pbam", "property": "point defect", "of": {"defect": "N on O's site", "site": ["O", "4g", 0.2146, 0.0458, 0]}, "method": {"name": "r²SCAN supercell at one k-point, searched from several starting structures in PBEsol, relaxed in VASP, given its energies by single points in our DFT code, corrected for its size, and set against HSE06's band edges", "program": "VASP 6.6.1 for the supercells' structures, with our DFT code for their energies, our DFT code for the band edges and the permittivity, and pydefect 0.10.1 for the correction", "known_error": "Twenty-four acceptors' levels were 0.26 eV from measured ones on average, and mostly too deep; formation energies were 0.5 eV off for Schottky and Frenkel pairs, nearly all in halides, and a like calculation of neutral oxygen vacancies was 0.8 eV off. All those tests but the oxygen vacancies' had VASP's energies for the supercells, and not our DFT code's. The cells weren't relaxed again in our DFT code, which would usually change the energies only slightly. A capture's relaxation and emission peak are more sensitive to that."}, "notes": ["No charge more positive than +3 was calculated, though it may reach one, so a level may be missing, and the formation energy too high. Only the nearest neighbours are listed, so longer bonds may be left out. HSE06 often makes so wide a gap too narrow, by a few tenths of an eV or, in the widest, by over 2 eV, so levels may lie further from one edge or both than is given, and one just inside the true gap may be missed. The edges' error also passes into the formation energies of charged states, and of those with a shallow or localised carrier.", "The remaining notes are on the crystal's structure and ground state.", "The gap in r²SCAN is typically 20 to 30% too narrow, by our tests."], "caution": "The crystal's structure or ground state is in some doubt; see the notes after the results.", "structure": {"cell": {"a": 6.052, "b": 10.252, "c": 3.381}, "sites": [["Sr", "4g", 0.0669, 0.3204, 0], ["Zr", "2b", 0, 0, 0.5], ["O", "4g", 0.2146, 0.0458, 0], ["O", "4h", 0.1322, 0.8139, 0.5]], "relaxed_in": "r²SCAN", "starting_structure": "a calculated one from the Open Quantum Materials Database"}, "values": {"host_band_gap_eV": 5.11, "stable_charges": null, "transition_levels": [{"charges": "+3/+2", "above_valence_band_eV": null, "below_conduction_band_eV": null}, {"charges": "+2/0", "above_valence_band_eV": null, "below_conduction_band_eV": null}, {"charges": "0/-1", "above_valence_band_eV": null, "below_conduction_band_eV": null}], "formation_energy_with_fermi_level_at_valence_band_top_eV": {"+3": null, "+2": null, "+1": null, "0": 1.84, "-1": 3.84}, "formation_energy_with_fermi_level_in_mid_gap_eV": 1.29, "growth_for_these_energies": {"favours_the_defect": "most", "chemical_potentials_from_elements_at_0_K_eV": {"N": -1.03, "O": -4.54}, "in_equilibrium_with": ["the phases into which the crystal would decompose, in its place", "N₂ gas at 1000 K and 1 bar", "solid SrO from the Materials Project", "solid SrZrO₃ from the Materials Project", "solid SrZr₄N₆ from Alexandria"]}, "unpaired_electrons": {"+3": null, "+2": null, "0": 1, "-1": 0}, "capture_of_a_carrier": {"charge_before": 0, "captures": "electron", "zero_phonon_line_eV": 3.11, "relaxation_energy_eV": 1.37, "mean_phonon_energy_meV": 47, "huang_rhys_factor": null, "classical_barrier_to_nonradiative_capture_eV": null, "emission_peak_if_radiative_eV": 1.74, "emission_width_at_300_K_eV": 0.7}}, "ground_state": {"method": "r²SCAN", "program": "our DFT code", "energy_above_hull_meV_per_atom": 30, "magnetic_order": "none"}, "notes_on_the_results": {"notes": ["Charges from +3 to −1 were calculated, in a supercell of 84 atoms whose images lie 11.8 Å apart. There, at one mean-value k-point, away from Γ, VASP relaxed 19 defect structures with PBEsol, and then, with r²SCAN, the best at each charge that the defect held. A relaxation stops, often at its first step in the second functional, once it is predicted to gain under 4 meV more in the first or 8 meV in the second, and that gain is counted. One that runs out of steps may have up to 50 meV left. The size correction (after Kumagai and Oba) uses a static permittivity of 12 to 50 by axis. Of two sites it is on the one that is lowest at a charge of −1, by 0.74 eV in PBEsol. Its other charges were started only there, and on another site its levels may differ.", "Aligned by the mean electrostatic potential, HSE06's valence-band top lies 0.75 eV below r²SCAN's, and its conduction-band bottom 0.30 eV above r²SCAN's, whose gap is 4.06 eV with the supercell's settings. Unless it is said below, a deep level stays put while those edges move, so its depth changes by that edge's shift.", "The formation energies and levels are from single points in our DFT code with r²SCAN, at the same k-point, on the structures that VASP relaxed: the perfect cell's and the defect's at charges of +3, +2, +1, 0 and −1. The elements' energies are our DFT code's too, as the chemical potentials are. The structures, the spins, the orbitals that decide which states count and the relaxation that follows a capture are VASP's. So are r²SCAN's own gap and band edges above, and the energy by which the perfect crystal traps a carrier, which therefore compares only roughly with the energies here.", "A charge between +2 and 0 may be stable too.", "At a charge of −1, it has 2 Zr at 2.07 Å and 2 Sr at 2.53 to 2.65 Å, where O had 2 Zr at 2.18 Å and 2 Sr at 2.54 to 2.66 Å. At a charge of 0, with one unpaired electron and 74% of the atoms' spin on one N, it has 2 Zr at 2.26 Å and 2 Sr at 2.59 to 2.64 Å, where O had 2 Zr at 2.18 Å and 2 Sr at 2.54 to 2.66 Å. At a charge of +2, with one unpaired electron and 64% of the atoms' spin on one N, it has 1 O at 1.41 Å and 2 Zr at 2.17 Å, where O had 2 Zr at 2.18 Å and 2 Sr at 2.54 to 2.66 Å (of which 2 Sr are now 3.13 to 3.77 Å away), and lies 1.1 Å off the site. At a charge of +3, it has 1 O at 1.29 Å and 2 Zr at 2.21 Å, where O had 2 Zr at 2.18 Å and 2 Sr at 2.54 to 2.66 Å (of which 2 Sr are now 3.42 to 4.26 Å away), and lies 1.6 Å off the site.", "These energies put the crystal 30 meV per atom above its competing phases of other formulas, which is within the functional's error, so it is taken as level with them, which narrows the chemical potentials' range or fixes them.", "At a charge of 0 the defect can capture an electron from the conduction-band bottom, which frees 3.11 eV. The atoms then move, by 2.9 amu^½ Å in mass-weighted distance, and give 1.37 eV to phonons, so the emission peaks at 1.74 eV. Of that relaxation, 0.41 eV is the correction for the cell's size, mostly for the ions' polarisation beyond it. The motion and its forces are only those within the cell. By the forces that set off that motion, the phonons' mean energy is 47 meV. That makes the band 0.60 eV wide at half its height in the cold, and 0.70 eV at 300 K. The classical barrier to capture and the Huang–Rhys factor are too sensitive to the small forces that were left on the initial structure to be given. Any error in HSE06's gap passes into these energies. Stiff modes rule the phonons' mean energy, so a Huang–Rhys factor made from it would be a lower bound. The electron is taken from its band's edge, though by this method it first traps itself in this crystal, by 0.30 eV, which would lower the zero-phonon line by as much. In our tests in GaN, this method's emission peaks were 0.15 to 0.9 eV too low.", "N₂ and O₂ are taken as no richer than at 1000 K and 1 bar, and all else is at 0 K. With the Fermi level near enough to the valence-band top, or less than 1.27 eV below the conduction-band bottom, its energy is below zero, so it would form until it had pushed the Fermi level back.", "With two or more holes, this defect may have a lower structure than the search found, since the atoms around it can then bond or move in more ways than were tried. So the values that this is likeliest to change aren't given, and the others are for the structures that were found.", "The remaining notes are on the crystal's structure and ground state.", "Another structure of this formula, one built by analogy in space group P4_2/ncm, lies 15 meV per atom below the crystal."]}, "run_times": {"this_property": ["Our DFT code, r²SCAN single point (14 atoms, 48 k-points): 11 s on 4 vCPUs (AMD EPYC).", "Our DFT code, HSE06 single point with band energies (14 atoms, 30 k-points, bands at 3 k-points): 43 s on 16 vCPUs (AMD EPYC).", "Our DFT code, r²SCAN single point with band energies (14 atoms, 135 k-points, bands at 4 k-points): 17 s on 4 vCPUs (AMD EPYC).", "Our DFT code, r²SCAN DFPT Γ-point phonons, permittivity and Born charges with their ground state (14 atoms, 48 k-points, further k-points of its own for the field's response): 21 s on 16 vCPUs (AMD EPYC).", "pydefect, finite-size charge corrections, 23 runs: 2 to 4 s each on 4 vCPUs (AMD EPYC), summing to 69 s.", "Our DFT code, r²SCAN single point, 6 runs (84 atoms, 1 k-point): from 63 s (charged cell) to 2.5 min (spin-polarised, charged cell) on 4 vCPUs (Intel Xeon), summing to 10 min.", "Its runs, timed or not, include those on the perfect crystal, and any on an element, but not those behind its hull of competing phases."]}}